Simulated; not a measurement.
{"property": "core-level binding energies and their shifts (XPS)", "surface": "hydroxylated bixbyite Y₂O₃(111), with 3.1 bridging OH per nm²", "species": "What this step leaves on the surface.", "step": "First ligand exchange, on hydroxylated bixbyite Y₂O₃(111), with 3.1 bridging OH per nm²: SiMe₃(NMe₂) binds at O–H and loses NMe₂ as HNMe₂", "equation": "O–H* + SiMe₃(NMe₂) → O–SiMe₃* + HNMe₂", "notation": "A star marks what is bound to the surface. Me is methyl and NMe₂ is dimethylamido.", "molecules": ["SiMe₃(NMe₂), (dimethylamino)trimethylsilane (DMATMS)", "HNMe₂, dimethylamine"], "structure_from": "r²SCAN+rVV10 in our DFT code relaxed it, after a search with a learned potential. In that functional the step's energy is -1.12 eV, where a negative one is downhill. That doesn't show that the step occurs, and the product may have lower forms.", "series": ["Core levels after a step on several surfaces: SiMe₃(NMe₂) binds at X–H and loses NMe₂ as HNMe₂, changing the surface"], "slab": "The slab was cut from the bulk crystal, with 3 trilayers, of which the lowest is held. Water was split on it, at places that were sought with the learned potential PET-MAD and ranked in r²SCAN+rVV10. Its back has the same ending, which is held too. Here its cell has 78 O, 48 Y, 20 H, Si and 3 C in all, on 1.94 nm², which makes 0.52 of the added species per nm².", "definition": "A binding energy is the energy that takes one electron out of that atom's core shell, with the other electrons relaxed and the nuclei held, as in the main line of an X-ray photoelectron spectrum (XPS). It counts from the clean face's vacuum level, with the substrate's own lines held where they are on the clean face, as spectra are aligned in practice. A measured spectrum counts from the sample's Fermi level, and so lies several eV lower, so it's the distances between the lines here, the substrate's included, that compare with one. A shift is this line less the other, so that a positive one is a higher binding energy. Its initial-state part is the change in the depth of the shell's Kohn–Sham level without a hole, and its final-state part is the rest, which is negative where the hole is better screened. Satellites, multiplets and vibrations are left out.", "method": "Plane-wave PAW DFT in VASP 6.6.1, in r²SCAN, HSE06 and PBEsol, all on that one structure, with a cutoff of 450 eV, real-space projectors, Gaussian smearing of 0.05 eV, the Γ point, and the Coulomb kernel cut off across the vacuum. The PAW files are O, Y_sv, H, Si_GW and C. Each energy is the difference of two self-consistent total energies, with and without the hole (ΔSCF). The hole is spherical and has no spin, and the rest of the core is frozen. The runs have no spin. The electron leaves the slab. Our own classical correction turns the thin slab, with a hole in every cell, into a thick solid with one hole. It treats the hole as a charge in a layered dielectric (after Komsa and Pasquarello, Phys. Rev. Lett. 110, 095505, 2013), whose permittivity is the slab's own answer to a field in r²SCAN. With a hole the bands' fillings are held, with few or no empty bands, so VASP's warnings of too few bands and of their order are expected. The energy is minimised until a step gains under 3 meV, or for at most 16 steps (twice, if those still gain over 30), in PBEsol from the ground state's orbitals, and then in each other functional from the last one's. That aims at the state which grows out of the ground state, though where the hole pulls an empty level down, electrons can drift into it. Charges are Bader's, from critic2, and count the hole's own. They're only a rough guide to a shift, since a hole makes its atom's basin swell, and the border between two atoms of one element moves easily. So a species' gain of Bader electrons overstates what the hole draws from the slab, most of all where its atom is bonded to the surface. A bond here is a distance within about 0.4 Å of the sum of two covalent radii. For H that is 0.3 Å, so a line's fragment may be named without an H that bridges to the surface.", "scale": "The calculation gives only differences, so each functional is made to match one measured line of each element, which no shift depends on: Si 2p3/2 at 107.1 eV in SiH4 gas (our estimate from the 107.3 eV that Ozaki et al., 2016 give for Si 2p, which we take for the doublet's centre); C 1s at 290.84 eV in CH4 gas (as given by Wang and Chong, 2025); O 1s at 539.9 eV in H2O gas (as given by Ozaki et al., 2016); Y 3d5/2 at 155.8 eV from the Fermi level in yttrium (as given by the X-Ray Data Booklet), with HSE06 made to match r²SCAN on YCp3 gas instead. ", "known_errors": "Our lab check was on OH, water and small molecules on oxides, half of them on TiO₂. r²SCAN missed 14 measured shifts between two lines of one element in one sample by 0.30 eV on average, or 11% of their mean size (HSE06 by 0.31 eV and PBEsol by 0.29 eV), and by 1.1 at most, and had the right sign in 14 of the 14 of 0.2 eV or more. It missed 4 distances between lines of unlike elements by 0.34 eV on average, or 0.16% (HSE06 by 0.26 eV and PBEsol by 0.53 eV), and by 0.5 at most. That met our own marks. It had no case like this one, with such a species on this sort of substrate, so these values' errors may be larger. The scale of Y is set in a metallic crystal, and carries over to other materials less well. On such scales r²SCAN's binding energies of gases were off from measurements by -0.1 to +0.1 eV for Sn, -1.2 to -0.3 eV for Ti, -1.1 to -0.3 eV for Cr, +0.3 to +0.4 eV for Fe and +0.2 to +0.9 eV for Co (at most 0.3%), and no other element was tested. A distance between such a line and another element's has that error too, and shifts between like compounds should be surer. On the molecules by which we chose the PAW files, r²SCAN's shifts differed on average from those of all-electron PySCF, whose whole core relaxes, by 0.18 eV for Si (7%; 6 molecules; 0.11 eV in the final-state part alone), 0.05 eV for C (1%; 10 molecules; 0.03 eV in the final-state part alone), 0.03 eV for O (2%; 8 molecules; 0.05 eV in the final-state part alone) and 0.01 eV for Y (1%; 3 molecules; 0.03 eV in the final-state part alone). In tests on a few insulators and semiconductors, a line moved by 0.03 eV on average and 0.16 at most with the holes twice as far apart, at the same coverage (21 holes, in PBEsol); by 0.03 eV on average and 0.10 at most with a thicker slab (9 holes, in PBEsol); by 0.01 eV on average and 0.08 at most with a finer k-mesh (15 holes, in PBEsol); by 0.03 eV on average and 0.13 at most with a cutoff of 600 eV and exact projectors (9 holes, in r²SCAN). Between our thin slabs of one compound, the distance of the substrate's own lines from each other varies by up to about 0.4 eV (0.7 in SrTiO₃). No shift of a surface species from a free molecule was checked against measurements, and such a one also has the error of the face's vacuum level. The lines are for this coverage, and include the field of the species in the other cells. In three PBEsol tests outside metals, a quarter of the coverage moved a line by 0.14 to 0.37 eV, or 14 to 27% of the species' change to the vacuum level. A line also depends on its structure: bonds 0.02 Å shorter moved one molecule's Hf 4f by 0.22 eV.", "substrate": {"about": "Its own lines are of a hole on one atom near the clean slab's middle, which is only 4 Å under its outermost atoms, moved by their initial-state shifts to the mean of that element's atoms there.", "binding_energy_eV": {"Y 3d5/2": {"r²SCAN": 159.92, "HSE06": 160.01, "PBEsol": 159.85}, "O 1s": {"r²SCAN": 532.89, "HSE06": 532.81, "PBEsol": 533.15}}, "standard_deviation_of_those_atoms'_levels_in_r²SCAN_eV": {"Y": 0.16, "O": 0.09}, "electronic_permittivity_in_the_slab's_middle_in_r²SCAN": 3.9, "change_of_the_vacuum_level_from_the_clean_face's_in_r²SCAN_eV": 0.08}, "lines": [{"line": "Si 2p3/2", "atom": "Si1", "which_is": "Si in C3H9Si, bonded to 3 C, and to O of the surface", "atoms_like_it_with_itself": 1, "bond_lengths_ang": {"C": [1.87, 1.87, 1.89], "surface O": [1.63]}, "height_over_the_clean_face's_outermost_heavy_atom_ang": 1.5, "binding_energy_eV": {"r²SCAN": 104.91, "HSE06": 104.93, "PBEsol": 104.86}, "shifts": [{"from": "free SiMe3(NMe2)'s Si bonded to N and 3 C", "eV": {"r²SCAN": -0.95, "HSE06": -0.95, "PBEsol": -1.0}, "initial-state_part_in_r²SCAN_eV": -0.09, "final-state_part_in_r²SCAN_eV": -0.86}], "in_r²SCAN": {"bader_charge_without_and_with_the_hole_e": [2.91, 2.25], "species'_gain_of_bader_electrons_with_the_hole": 0.27, "correction_for_the_hole's_images_already_included_eV": 1.97}}, {"line": "C 1s", "atom": "C2", "which_is": "C in C3H9Si, bonded to 3 H and Si", "atoms_like_it_with_itself": 3, "bond_lengths_ang": {"H": [1.09, 1.09, 1.09], "Si": [1.87]}, "height_over_the_clean_face's_outermost_heavy_atom_ang": 2.7, "binding_energy_eV": {"r²SCAN": 288.8, "HSE06": 288.82, "PBEsol": 288.81}, "shifts": [{"from": "free SiMe3(NMe2)'s C bonded to 3 H and Si", "eV": {"r²SCAN": -0.87, "HSE06": -0.87, "PBEsol": -0.93}, "initial-state_part_in_r²SCAN_eV": -0.07, "final-state_part_in_r²SCAN_eV": -0.8}], "in_r²SCAN": {"bader_charge_without_and_with_the_hole_e": [-0.7, -1.39], "species'_gain_of_bader_electrons_with_the_hole": 0.1, "range_of_the_like_atoms'_initial-state_shifts_from_this_one_eV": [-0.19, 0.25], "correction_for_the_hole's_images_already_included_eV": 2.09}}, {"line": "O 1s", "atom": "O3", "which_is": "surface O bonded to 3 Y, and to Si of the species", "atoms_like_it_with_itself": 1, "bond_lengths_ang": {"Y": [2.39, 2.5, 2.94], "species Si": [1.63]}, "height_over_the_clean_face's_outermost_heavy_atom_ang": 0.0, "binding_energy_eV": {"r²SCAN": 534.46, "HSE06": 534.39, "PBEsol": 534.55}, "shifts": [{"from": "the substrate's own line", "eV": {"r²SCAN": 1.56, "HSE06": 1.58, "PBEsol": 1.41}, "initial-state_part_in_r²SCAN_eV": 0.82, "final-state_part_in_r²SCAN_eV": 0.74}], "in_r²SCAN": {"bader_charge_without_and_with_the_hole_e": [-1.59, -0.91], "correction_for_the_hole's_images_already_included_eV": 1.85}}], "agreement_of_the_functionals": {"shifts_whose_sign_they_agree_on": 3, "shifts_whose_sign_they_disagree_on": 0, "their_mean_span": "0.09 eV, or 8% of the shifts' mean size"}, "clean_face's_top_atoms'_binding_energies_in_r²SCAN_eV": ["O bonded to H and 3 Y, 0.0 Å deep: 535.30", "O bonded to H and 3 Y, 0.1 Å deep: 535.96", "O bonded to 3 Y, 0.6 Å deep: 532.53", "O bonded to 4 Y, 1.8 Å deep: 532.79"], "structure": {"about": "In Å, with z along the outward normal. The atoms with lines are numbered, and the rest of the species and the slab's nearest atoms follow.", "cell_ang": [[14.966, 0.0, 0.0], [-7.483, 12.961, 0.0], [0.0, 0.0, 24.0]], "atoms": ["Si1 0.00 0.00 0.00", "C2 -0.98 1.12 1.14", "O3 -0.67 -0.04 -1.48", "C 1.75 0.70 -0.11", "H 2.40 0.09 -0.75", "H 1.77 1.75 -0.45", "H 2.23 0.71 0.88", "H -2.04 0.85 1.14", "H -0.89 2.16 0.81", "H -0.62 1.07 2.17", "C 0.11 -1.73 0.69", "H 0.74 -2.38 0.07", "H -0.88 -2.20 0.75", "H 0.53 -1.74 1.70", "Y -2.47 1.01 -2.66", "H -2.28 3.44 -0.73", "Y -0.44 -2.13 -2.82", "O 1.37 3.46 -2.36", "Y 1.38 1.32 -3.09", "O 1.24 -3.51 -2.36", "O -2.19 -0.87 -3.65", "O 1.46 -0.89 -3.36", "O -0.72 1.95 -3.69", "O -2.38 3.27 -1.67", "O 3.52 1.96 -3.39", "Y 3.10 -2.46 -3.08", "O -2.27 -3.44 -2.31"]}, "run_times": ["the ground state of a slab in VASP, in PBEsol and then r²SCAN and then HSE06, with its answer to a field (150 atoms): 8,095 s on 16 vCPUs (AMD EPYC).", "a core hole of a slab in VASP, in PBEsol and then r²SCAN and then HSE06, 3 runs (150 atoms): 3,194 to 4,587 s each on 16 vCPUs (AMD EPYC, Intel Xeon)."]}